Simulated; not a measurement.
{"formula": "UCuAsN", "space_group": "P4/nmm", "property": "magnetic ground state among collinear orders", "method": {"name": "r²SCAN", "program": "dft", "known_error": "On compounds of Ce, Yb and the actinides in our tests, it told rightly whether a magnet has a net moment or is an antiferromagnet in 29 of 41, and gave moments to 30 of 43 that have no magnetic order. Its competing phases and elements may have used any of our builds. Put on one zero, their energies agreed within 0.13 meV per atom in nine of ten, but about one magnetic run in fifty ended in another state."}, "notes": ["The moments are spins alone, and a site's is that within a sphere whose radius is about 0.4 of its atom's shortest bond.", "The values with spin–orbit coupling rest on a further run, with no atom moved and the spins started along c. All the others leave it out. A small change in an actinide's spin doesn't show that the coupling matters little.", "The polarisation is averaged over about 0.1 eV.", "A partly filled 5f shell has several states in r²SCAN, and a calculation can end in one that is up to 0.1 eV per atom above the lowest, with another gap and another ranking of the magnetic orders. In our tests, r²SCAN's volumes for metals with moments on uranium ran from 4% too small to 7% too large. In our tests against measurement, r²SCAN bound U₂N₃ too strongly, by 0.12 to 0.15 eV per atom, though it had UN's formation energy right.", "The moments on uranium are the spins alone, without the orbital moment, which opposes the spin and is usually as large or larger. The real moments on uranium, and their order, may be quite different, and in many such metals they vanish.", "The fillings of the 5f orbitals in these states weren't compared, so some of the difference between them may not be a coupling of the spins.", "DFT can miss strong correlation in the 5f bands of uranium, so the real states at the Fermi level may be quite different.", "r²SCAN can give a metal moments that are too large, or that the real one lacks, and can choose the wrong order."], "caution": "Some of these results are doubtful; see the notes after them.", "structure": {"origin_choice": 2, "cell": {"a": 3.83, "c": 8.381}, "sites": [["U", "2c", 0.25, 0.25, 0.3576], ["Cu", "2a", 0.75, 0.25, 0], ["As", "2c", 0.25, 0.25, 0.8184], ["N", "2b", 0.75, 0.25, 0.5]], "relaxed_in": "r²SCAN", "starting_structure": "a calculated one from the Alexandria database"}, "values": {"magnetic_order": "ferromagnetic", "kind_of_order_is_decided_in_this_method": true, "net_moment_μB_per_formula_unit": 1.09, "magnetisation_T": 0.21, "site_moments_μB": {"U": 1.12, "Cu": -0.07, "As": -0.09, "N": -0.13}, "spin_polarisation_at_fermi_level_percent": 72, "with_spin_orbit": {"sizes_of_spin_moments_μB": {"U": 0.97}, "net_spin_moment_μB_per_formula_unit": 0.96}, "without_it_on_the_same_k_points": {"sizes_of_spin_moments_μB": {"U": 1.13}, "net_spin_moment_μB_per_formula_unit": 1.1}, "list_of_orders": [{"order": "parallel spins", "energy_meV_per_magnetic_atom": 0}, {"order": "spins opposed in none of the U–U pairs at 3.61 Å, none at 3.83 Å and all at 6.58 Å", "energy_meV_per_magnetic_atom": 26}, {"order": "spins opposed in 1/4 of the U–U pairs at 3.61 Å, 1/4 at 3.83 Å and 3/4 at 6.58 Å", "energy_meV_per_magnetic_atom": 43}, {"order": "spins opposed in 1/4 of the U–U pairs at 3.61 Å, half at 3.83 Å and 1/4 at 6.58 Å", "energy_meV_per_magnetic_atom": 51}, {"order": "spins opposed in all of the U–U pairs at 3.61 Å, none at 3.83 Å and none at 6.58 Å", "energy_meV_per_magnetic_atom": 66}]}, "ground_state": {"method": "r²SCAN", "program": "dft", "energy_above_hull_meV_per_atom": 0}, "notes_on_the_results": {"notes": ["By their coarse meshes of k-points, the list's energies can be several meV off.", "This is the lowest state found from nine collinear starts. The list's distances and energies, per U, are from rougher runs with fewer k-points, on the structure relaxed from parallel spins. With the two compared states relaxed and with the full k-points, the best other state lies 24 meV per U higher. The list leaves out further states, from +71 up."]}}